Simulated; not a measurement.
{"formula": "UVO5", "space_group": "Pbcm", "property": "phonon spectrum", "method": {"name": "harmonic phonons by finite displacements in r²SCAN+U", "program": "The DFT code for the forces and phonopy 4.13 for the interpolation, with our own scripts for the force constants and sums", "known_error": "In our tests of r²SCAN on magnetic insulators, mostly with a U, the highest optical frequency at Γ, without any longitudinal shift, was typically 1% from the measured one and at worst 35% (17 crystals), and the entropy, which lacks the spins' part, up to 22% too low (4)."}, "notes": ["The force constants are from frozen waves at 8 distinct wavevectors, on a superlattice that is at least 8 Å across.", "The optical frequencies at Γ are without the shift of the longitudinal modes.", "On a superlattice under 10 Å across the displacements may be off by 5% or more, since it has few of the long waves on which they rest.", "The sums over the modes are given whether or not the crystal survives to each temperature, and leave out anharmonicity, thermal expansion and the spins' part.", "An instability between the calculated wavevectors could be missed, as could a weak one to a uniform strain.", "The Debye temperature is that of a Debye spectrum with the same mean frequency, and can lie far from the usual one, which rests on the sound waves.", "The dispersion's lines are in the reciprocal axes of the conventional cell, and run from Γ up to the wave that doubles the primitive cell. A point with * is interpolated, which is least sure for the lowest branches, and can make a real mode imaginary. At ζ = 0 the longitudinal modes have their shift for that direction. On a superlattice under 10 Å across, a low mode with * can be off by half or more, as one was in our test of HfVGe.", "Wavevectors q are in the reciprocal axes of the conventional cell.", "The vibrations are calculated without spin–orbit coupling, which can shift them with such heavy atoms.", "The remaining notes are on the crystal's structure and ground state.", "The ground state's moments on uranium are the spins alone, without the orbital moments that spin–orbit coupling brings. The real moments on uranium, and their order, may be quite different, or they may vanish.", "In our tests on UO₂, CeO₂ and CeF₃, the gap in r²SCAN+U was about 1 to 3 eV too narrow (against the measured gaps in Chen and Kaltsoyannis, J. Phys. Chem. C 126, 11426, 2022; Lukens et al., Chemical Science, 2023; and Itoh et al., Journal of Luminescence, 2009).", "With spin–orbit coupling a gap in r²SCAN+U is usually too narrow, so it needn't be nearer the real one than the gap without.", "r²SCAN+U can choose the wrong magnetic order, or give one to a crystal that really has none."], "caution": "The crystal's structure or ground state is in some doubt; see the notes after the results.", "structure": {"cell": {"a": 4.14, "b": 12.382, "c": 7.207}, "sites": [["U", "4d", -0.0139, 0.026, 0.25], ["V", "4c", 0.1173, 0.25, 0], ["O", "4c", 0.4995, 0.25, 0], ["O", "4d", -0.025, 0.7171, 0.25], ["O", "4d", 0.513, 0.526, 0.25], ["O", "8e", -0.0176, 0.6037, 0.541]], "relaxed_in": "r²SCAN+U (U = 1 eV on uranium and 1 eV on V)", "starting_structure": "a measured one from the Crystallography Open Database"}, "values": {"has_imaginary_modes": false, "highest_frequency_cm-1": 1076, "optical_frequencies_at_gamma_cm-1": [48, 60, 60, 62, 65, 77, 94, 95, 104, 108, 115, 140, 143, 152, 164, 167, 176, 178, 196, 200, 205, 210, 224, 228, 230, 233, 233, 236, 249, 249, 261, 264, 269, 270, 274, 278, 286, 287, 302, 306, 309, 314, 314, 326, 329, 337, 352, 355, 373, 373, 374, 379, 393, 394, 397, 422, 427, 442, 442, 446, 447, 457, 470, 472, 491, 510, 512, 517, 572, 573, 584, 653, 719, 741, 754, 798, 805, 994, 994, 998, 998], "highest_longitudinal_frequency_at_gamma_cm-1": 1046, "frequencies_at_zone_boundary_cm-1": {"q = (0, 1/2, 0)": [30, 30, 40, 40, 61, 61, 76, 76, 81, 81, 105, 105, 113, 113, 136, 136, 158, 158, 178, 178, 189, 189, 200, 200, 211, 211, 229, 229, 231, 231, 244, 244, 256, 256, 263, 263, 282, 282, 286, 286, 287, 287, 307, 307, 325, 325, 333, 333, 354, 354, 359, 359, 385, 385, 392, 392, 396, 396, 442, 442, 442, 442, 446, 446, 464, 464, 502, 502, 513, 513, 573, 573, 595, 595, 729, 729, 764, 764, 802, 802, 994, 994, 998, 998], "q = (0, 0, 1/2)": [45, 45, 55, 55, 74, 74, 87, 87, 106, 106, 121, 121, 130, 130, 137, 137, 176, 176, 180, 180, 208, 208, 210, 210, 228, 228, 231, 231, 239, 239, 250, 250, 261, 261, 272, 272, 277, 277, 278, 278, 293, 293, 308, 308, 327, 327, 329, 329, 372, 372, 379, 379, 387, 387, 389, 389, 401, 401, 405, 405, 443, 443, 444, 444, 467, 467, 483, 483, 538, 538, 543, 543, 655, 655, 659, 659, 791, 791, 800, 800, 996, 996, 996, 996], "q = (0, 1/2, 1/2)": [50, 50, 50, 50, 76, 76, 76, 76, 122, 122, 122, 122, 131, 131, 131, 131, 177, 177, 177, 177, 208, 208, 208, 208, 230, 230, 230, 230, 243, 243, 243, 243, 265, 265, 265, 265, 277, 277, 277, 277, 300, 300, 300, 300, 330, 330, 330, 330, 375, 375, 375, 375, 388, 388, 388, 388, 403, 403, 403, 403, 444, 444, 444, 444, 475, 475, 475, 475, 540, 540, 540, 540, 657, 657, 657, 657, 796, 796, 796, 796, 996, 996, 996, 996], "q = (1/2, 0, 0)": [58, 61, 64, 74, 75, 75, 77, 97, 103, 105, 110, 114, 118, 122, 129, 141, 150, 153, 156, 160, 192, 194, 195, 197, 208, 209, 216, 220, 227, 232, 232, 233, 239, 246, 260, 260, 268, 277, 282, 287, 290, 296, 301, 307, 316, 319, 328, 330, 338, 359, 366, 370, 375, 376, 379, 383, 383, 390, 400, 403, 403, 415, 446, 454, 458, 465, 488, 505, 513, 516, 564, 564, 603, 618, 740, 755, 770, 777, 789, 807, 1055, 1055, 1070, 1076], "q = (1/2, 1/2, 0)": [64, 64, 75, 75, 76, 76, 95, 95, 104, 104, 109, 109, 121, 121, 141, 141, 142, 142, 165, 165, 193, 193, 198, 198, 208, 208, 216, 216, 225, 225, 232, 232, 240, 240, 250, 250, 265, 265, 288, 288, 295, 295, 308, 308, 327, 327, 335, 335, 347, 347, 358, 358, 376, 376, 380, 380, 383, 383, 400, 400, 430, 430, 437, 437, 461, 461, 500, 500, 509, 509, 564, 564, 613, 613, 748, 748, 773, 773, 798, 798, 1055, 1055, 1073, 1073], "q = (1/2, 1/2, 1/2)": [86, 86, 86, 86, 99, 99, 99, 99, 123, 123, 123, 123, 141, 141, 141, 141, 166, 166, 166, 166, 203, 203, 203, 203, 217, 217, 217, 217, 235, 235, 235, 235, 248, 248, 248, 248, 289, 289, 289, 289, 301, 301, 301, 301, 338, 338, 338, 338, 354, 354, 354, 354, 377, 377, 377, 377, 392, 392, 392, 392, 400, 400, 400, 400, 470, 470, 470, 470, 537, 537, 537, 537, 710, 710, 710, 710, 781, 781, 781, 781, 1063, 1063, 1063, 1063], "q = (1/2, 0, 1/2)": [88, 88, 91, 91, 93, 93, 103, 103, 124, 124, 124, 124, 131, 131, 147, 147, 161, 161, 169, 169, 198, 198, 206, 206, 219, 219, 220, 220, 231, 231, 242, 242, 250, 250, 250, 250, 276, 276, 289, 289, 303, 303, 314, 314, 332, 332, 341, 341, 351, 351, 356, 356, 370, 370, 381, 381, 383, 383, 397, 397, 397, 397, 404, 404, 465, 465, 476, 476, 537, 537, 538, 538, 703, 703, 718, 718, 770, 770, 790, 790, 1062, 1062, 1064, 1064]}, "dispersion_cm-1": {"(ζ, 0, 0)": {"ζ = 0": [0, 0, 0, 48, 60, 60, 62, 65, 77, 94, 95, 107, 108, 115, 140, 144, 152, 164, 167, 176, 178, 196, 200, 205, 210, 224, 228, 230, 233, 233, 236, 249, 251, 261, 264, 269, 270, 275, 278, 286, 287, 302, 306, 312, 314, 314, 326, 329, 337, 352, 355, 373, 373, 374, 379, 394, 397, 404, 422, 427, 442, 442, 446, 457, 470, 472, 491, 510, 512, 517, 572, 573, 583, 653, 684, 719, 747, 754, 798, 805, 994, 994, 998, 1046], "ζ = 1/4*": [41, 42, 67, 68, 78, 79, 96, 102, 115, 120, 126, 130, 132, 144, 145, 148, 150, 151, 155, 166, 169, 170, 183, 185, 202, 215, 216, 219, 223, 223, 229, 237, 241, 248, 261, 268, 272, 282, 283, 296, 299, 304, 306, 309, 316, 317, 326, 335, 337, 337, 366, 375, 375, 378, 379, 388, 388, 389, 391, 400, 418, 419, 450, 455, 465, 475, 490, 508, 515, 521, 568, 569, 592, 645, 700, 732, 769, 782, 789, 791, 1026, 1027, 1041, 1061], "ζ = 1/2": [58, 61, 64, 74, 75, 75, 77, 97, 103, 105, 110, 114, 118, 122, 129, 141, 150, 153, 156, 160, 192, 194, 195, 197, 208, 209, 216, 220, 227, 232, 232, 233, 239, 246, 260, 260, 268, 277, 282, 287, 290, 296, 301, 307, 316, 319, 328, 330, 338, 359, 366, 370, 375, 376, 379, 383, 383, 390, 400, 403, 403, 415, 446, 454, 458, 465, 488, 505, 513, 516, 564, 564, 603, 618, 740, 755, 770, 777, 789, 807, 1055, 1055, 1070, 1076]}, "(0, ζ, 0)": {"ζ = 0": [0, 0, 0, 48, 60, 60, 62, 65, 77, 94, 95, 104, 108, 115, 140, 143, 152, 164, 167, 176, 179, 196, 200, 205, 216, 224, 228, 230, 233, 236, 240, 249, 249, 261, 269, 270, 274, 278, 286, 287, 295, 302, 306, 309, 314, 326, 329, 335, 337, 353, 355, 373, 374, 379, 393, 394, 397, 413, 422, 442, 442, 445, 447, 457, 458, 470, 491, 510, 512, 517, 572, 573, 584, 602, 719, 741, 754, 763, 798, 805, 994, 994, 998, 998], "ζ = 1/4*": [15, 24, 42, 46, 52, 61, 62, 71, 78, 98, 99, 100, 112, 117, 133, 146, 155, 162, 165, 177, 178, 197, 200, 207, 215, 217, 228, 230, 231, 232, 241, 247, 250, 261, 264, 266, 279, 279, 286, 288, 290, 292, 306, 308, 322, 326, 330, 335, 344, 353, 355, 372, 378, 379, 392, 394, 396, 407, 429, 442, 442, 446, 447, 453, 459, 468, 494, 509, 511, 516, 573, 573, 588, 600, 722, 736, 760, 764, 799, 804, 994, 994, 998, 998], "ζ = 1/2": [30, 30, 40, 40, 61, 61, 76, 76, 81, 81, 105, 105, 113, 113, 136, 136, 158, 158, 178, 178, 189, 189, 200, 200, 211, 211, 229, 229, 231, 231, 244, 244, 256, 256, 263, 263, 282, 282, 286, 286, 287, 287, 307, 307, 325, 325, 333, 333, 354, 354, 359, 359, 385, 385, 392, 392, 396, 396, 442, 442, 442, 442, 446, 446, 464, 464, 502, 502, 513, 513, 573, 573, 595, 595, 729, 729, 764, 764, 802, 802, 994, 994, 998, 998]}, "(0, 0, ζ)": {"ζ = 0": [0, 0, 0, 48, 60, 60, 62, 65, 90, 94, 95, 104, 108, 115, 143, 152, 164, 167, 176, 178, 194, 200, 205, 210, 224, 228, 230, 233, 233, 236, 249, 249, 261, 264, 269, 270, 274, 278, 286, 287, 302, 306, 309, 314, 314, 326, 329, 337, 352, 355, 372, 373, 374, 379, 383, 393, 394, 397, 427, 442, 442, 446, 447, 457, 470, 472, 491, 510, 512, 517, 560, 573, 584, 653, 699, 719, 741, 754, 798, 805, 994, 994, 998, 998], "ζ = 1/4*": [25, 42, 50, 56, 58, 68, 71, 99, 100, 102, 104, 105, 126, 141, 142, 154, 156, 158, 179, 180, 200, 203, 206, 210, 225, 229, 232, 233, 236, 237, 246, 259, 260, 263, 265, 266, 278, 281, 286, 290, 291, 303, 308, 308, 314, 317, 323, 350, 360, 361, 364, 376, 377, 386, 387, 387, 395, 396, 422, 442, 443, 446, 446, 446, 462, 472, 483, 505, 520, 525, 555, 557, 607, 655, 672, 716, 756, 766, 804, 807, 994, 994, 997, 997], "ζ = 1/2": [45, 45, 55, 55, 74, 74, 87, 87, 106, 106, 121, 121, 130, 130, 137, 137, 176, 176, 180, 180, 208, 208, 210, 210, 228, 228, 231, 231, 239, 239, 250, 250, 261, 261, 272, 272, 277, 277, 278, 278, 293, 293, 308, 308, 327, 327, 329, 329, 372, 372, 379, 379, 387, 387, 389, 389, 401, 401, 405, 405, 443, 443, 444, 444, 467, 467, 483, 483, 538, 538, 543, 543, 655, 655, 659, 659, 791, 791, 800, 800, 996, 996, 996, 996]}}, "density_of_states": {"bin_width_cm-1": 100, "percent_of_modes": [8, 19, 22, 22, 10, 5, 3, 6, 1, 1, 4]}, "mean_frequency_cm-1": 356, "mean_frequency_by_element_cm-1": {"U": 147, "V": 352, "O": 399}, "debye_temperature_of_the_mean_frequency_K": 683, "widest_gap_cm-1": 186, "branch_groups": [{"branches": 72, "range_cm-1": [0, 573], "kinetic_energy_percent": {"O": 69, "U": 17, "V": 15}}, {"branches": 8, "range_cm-1": [583, 808], "kinetic_energy_percent": {"O": 93}}, {"branches": 4, "range_cm-1": [994, 1076], "kinetic_energy_percent": {"O": 76, "V": 24}}], "zero_point_energy_meV_per_atom": 66.2, "vibrational_free_energy_meV_per_atom": {"50 K": 66, "100 K": 64, "200 K": 55, "298 K": 37, "600 K": -52, "1000 K": -226}, "vibrational_entropy_J_per_K_mol_atoms": {"50 K": 1.4, "100 K": 5.1, "200 K": 13.4, "298 K": 20.4, "600 K": 35.4, "1000 K": 47.5}, "isochoric_heat_capacity_J_per_K_mol_atoms": {"50 K": 3.0, "100 K": 8.3, "200 K": 15.6, "298 K": 19.2, "600 K": 23.0, "1000 K": 24.2}, "isochoric_specific_heat_at_298_K_J_per_g_K": 0.365, "mean_on_site_force_constant_N_per_m": {"U": 411, "V": 562, "O": 201}, "rms_displacement_along_one_axis_at_298_K_Å": {"U": 0.058, "V": 0.074, "O": 0.095}, "rms_displacement_along_one_axis_at_0_K_Å": {"U": 0.025, "V": 0.04, "O": 0.061}, "rms_displacement_by_axis_at_298_K_Å": {"U": {"a": 0.054, "b": 0.059, "c": 0.061}, "V": {"a": 0.083, "b": 0.06, "c": 0.077}, "O": {"a": 0.1, "b": 0.091, "c": 0.095}}}, "ground_state": {"method": "r²SCAN+U", "program": "dft", "energy_above_hull_meV_per_atom": 0, "magnetic_order": "antiferromagnetic"}, "notes_on_the_results": {"notes": ["The LO–TO splitting is from Born charges and ε∞ found by perturbation theory with PBEsol+U, on the crystal as relaxed in PBEsol+U, with a U of 4 eV on uranium and 2.4 eV on V, so the longitudinal modes and the highest frequency are less sure than the rest.", "The zone's boundary is listed only where a wave doubles the cell. The softest mode there has 70% of its kinetic energy on U, 19% on O and 11% on V, and moves the atoms mostly along a.", "The forces are those of its calculated antiferromagnetic order at 0 K.", "The remaining notes are on the crystal's structure and ground state.", "The ground state's band edges weren't searched for again with spin–orbit coupling, so its gap with that may be too wide."]}, "run_times": {"this_property": ["r²SCAN+U single point, 40 runs (56 atoms, 48 k-points, spin-polarised): 1.9 to 16 min each on 16 vCPUs (AMD EPYC), summing to 6.6 h.", "r²SCAN+U single point, 68 runs (112 atoms, 24 k-points, spin-polarised): 8.5 to 13 min each on 32 vCPUs (AMD EPYC), summing to 14 h.", "PBEsol+U single point, 3 runs (56 atoms, spin-polarised): from 52 s (18 k-points) to 93 s (72 k-points) on 16 vCPUs (AMD EPYC), summing to 3.3 min.", "PBEsol+U search for the lowest filling of the orbitals (56 atoms, 4 k-points, spin-polarised, light settings): 3.1 min on 16 vCPUs (AMD EPYC).", "PBEsol+U relaxation (56 atoms, 18 k-points, spin-polarised, 7 steps): 3.5 min on 16 vCPUs (AMD EPYC).", "PBEsol+U single point with band energies, 2 runs (56 atoms, 72 k-points, spin-polarised): 2.5 min (bands at 14 k-points) and 7.0 min (bands at 61 k-points) on 16 vCPUs (AMD EPYC).", "PBEsol+U DFPT permittivity and Born charges with their ground state (56 atoms, 24 k-points, 96-point k-mesh for the field's response in a reduced basis, spin-polarised): 16 min on 32 vCPUs (AMD EPYC).", "phonopy, phonon spectrum and thermal properties from given force constants (28 atoms): 5 s on 4 vCPUs (AMD EPYC).", "phonopy, phonon density of states from given force constants (28 atoms): 3 s on 4 vCPUs (AMD EPYC).", "phonopy, phonon dispersion from given force constants (28 atoms): 2 s on 4 vCPUs (AMD EPYC).", "Together these used 552 vCPU-hours."]}}